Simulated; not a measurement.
{"material": "amorphous Ti₀.₈Al₀.₂O₁.₉ on 3C-SiC", "family": "amorphous insulators on silicon, germanium and other cubic channels", "design": {"channel": "3C-SiC", "host": "Ti", "guest": "Al", "share": 0.2, "nitrogen": 0}, "what": "one periodic stack of amorphous Ti₀.₈Al₀.₂O₁.₉ and 3C-SiC(001), with two interfaces", "formula": "Al6Ti24C60O77Si70", "method": "A stack is periodic, with two abrupt interfaces on 3C-SiC(001), and has no native oxide, interlayer, hydrogen or fixed charge. Both of the channel's faces end in Si. The insulator has just enough extra anions to take the electrons of the faces' cut bonds. The insulator was melted and quenched between the faces by the learned potential PET-MAD, with every mass set to 25 u, under restraints that keep the channel whole, its back bonds free of anions, the anions apart and the film unpolarised. Then r²SCAN relaxed it for up to about eight steps at one k-point, with the channel's inner planes held, and lined up the two sides by the potentials at their atoms. The insulator's edges are medians over 6 cells of the glass alone, which PET-MAD quenched and r²SCAN relaxed. They are from PBE0 with 1/ε∞ of exact exchange, in one snapshot of PET-MAD's zero-point and 300 K vibrations. The channel's edges are HSE06's at r²SCAN's lattice, with the valence edge raised as spin–orbit coupling raises r²SCAN's. The code is our DFT code, but for the channel's lattice and spin–orbit shift and the glass's ε∞, which are VASP's.", "check_against_measurements": {"summary": "This method failed its check, against internal photoemission from one group on 12 channels and photoemission from seven groups on silicon. Between channels, a change in the insulator's conduction edge over the channel's valence edge was 0.68 eV off (root mean square), where 0.5 was allowed and predicting no change gives 0.70. A change of insulator was 0.69 eV off for electrons, against 0.64, and 0.87 for holes, against 0.92. Without silica, both were about twice as far off as predicting no change. Against internal photoemission, the conduction edges of insulators other than silica lay 0.5 eV too low on silicon, on average, and 0.5 eV too high on germanium. Barriers for holes were 0.7 eV too high on average, and Al₂O₃'s and HfO₂'s on silicon 0.9 to 2.3 eV too high. Nine of the alloy channels weren't compared, SiGe among them. The channel's gap, which the barrier for electrons subtracts, is unchecked, as are the density, the permittivity and the bonds.", "properties": {}}, "caveats": ["The potential feels no long-range field, and it sets where the ions near the interface end up, and so the interface's dipole. Melting eight pairs again in r²SCAN moved their mean barriers by up to 0.7 eV, and the standard errors leave that out.", "A stack has a gap if r²SCAN gives it over 0.3 eV at its one k-point. The others are averaged in, and the mean is unsound if they are the majority.", "By our own rule, a cell is partly crystallised if its cations' strongest Bragg peak is over half a perfect crystal's. Glassy ones have 0.15 to 0.4 of it, and some lie between.", "The hybrid's gaps of these glasses can miss those of real films by about 2 eV either way. Silica's is 9.9 eV against a measured 8.9 (Afanas'ev and Stesmans, 2000)."], "this_stack": {"electron_barrier_ev": 0.63, "hole_barrier_ev": 1.868, "r2scan_gap_at_one_k_point_ev": 1.772}, "mean_of_all_stacks": {"electron_barrier_ev": 0.821, "hole_barrier_ev": 1.677, "percent_with_a_gap": 100.0}, "partly_crystallised": false, "strongest_bragg_peak_of_the_cations": 0.309, "mean_atom_of_the_channel_faces": {"bonds_to_insulator_anions": 2.0, "bonds_to_insulator_cations": 0.0, "bonds_along_the_face": 0.0, "share_with_under_four_bonds": 0.0}, "largest_force_left_ev_angstrom": 0.062, "quench_ps": 13.8, "structure_from_learned_potential": {"lattice_angstrom": [[8.708, 4.354, 0.0], [-4.354, 8.708, 0.0], [0.0, 0.0, 29.623]], "sites_fractional": [["Si", 0.0292, 0.9997, 0.4481], ["Si", 0.31, 0.1045, 0.4356], ["Si", 0.2302, 0.4117, 0.4407], ["Si", 0.5161, 0.5054, 0.4369], ["Si", 0.3818, 0.7939, 0.4365], ["Si", 0.6646, 0.8895, 0.4429], ["Si", 0.5855, 0.1938, 0.4361], ["Si", 0.8658, 0.296, 0.4478], ["Si", 0.803, 0.6004, 0.4392], ["Si", 0.0944, 0.6986, 0.4389], ["C", 0.2544, 0.2576, 0.4033], ["C", 0.3471, 0.9488, 0.4012], ["C", 0.4492, 0.6493, 0.4015], ["C", 0.5508, 0.3503, 0.4016], ["C", 0.643, 0.0418, 0.4036], ["C", 0.7458, 0.7524, 0.4054], ["C", 0.8491, 0.4454, 0.4053], ["C", 0.9478, 0.1486, 0.412], ["C", 0.0484, 0.8533, 0.4053], ["C", 0.1522, 0.5487, 0.4042], ["Si", 0.0974, 0.2025, 0.3699], ["Si", 0.1961, 0.9002, 0.3666], ["Si", 0.2994, 0.5991, 0.3661], ["Si", 0.4012, 0.3024, 0.3657], ["Si", 0.4975, 0.9971, 0.3657], ["Si", 0.5999, 0.701, 0.3665], ["Si", 0.7021, 0.3994, 0.3666], ["Si", 0.8001, 0.0963, 0.37], ["Si", 0.8976, 0.8034, 0.3686], ["Si", 0.0001, 0.4961, 0.3683], ["C", 0.15, 0.05, 0.3307], ["C", 0.45, 0.15, 0.3307], ["C", 0.35, 0.45, 0.3307], ["C", 0.65, 0.55, 0.3307], ["C", 0.55, 0.85, 0.3307], ["C", 0.85, 0.95, 0.3307], ["C", 0.75, 0.25, 0.3307], ["C", 0.05, 0.35, 0.3307], ["C", 0.95, 0.65, 0.3307], ["C", 0.25, 0.75, 0.3307], ["Si", 0.0, 0.0, 0.294], ["Si", 0.3, 0.1, 0.294], ["Si", 0.2, 0.4, 0.294], ["Si", 0.5, 0.5, 0.294], ["Si", 0.4, 0.8, 0.294], ["Si", 0.7, 0.9, 0.294], ["Si", 0.6, 0.2, 0.294], ["Si", 0.9, 0.3, 0.294], ["Si", 0.8, 0.6, 0.294], ["Si", 0.1, 0.7, 0.294], ["C", 0.25, 0.25, 0.2572], ["C", 0.35, 0.95, 0.2572], ["C", 0.45, 0.65, 0.2572], ["C", 0.55, 0.35, 0.2572], ["C", 0.65, 0.05, 0.2572], ["C", 0.75, 0.75, 0.2572], ["C", 0.85, 0.45, 0.2572], ["C", 0.95, 0.15, 0.2572], ["C", 0.05, 0.85, 0.2572], ["C", 0.15, 0.55, 0.2572], ["Si", 0.1, 0.2, 0.2205], ["Si", 0.2, 0.9, 0.2205], ["Si", 0.3, 0.6, 0.2205], ["Si", 0.4, 0.3, 0.2205], ["Si", 0.5, 1.0, 0.2205], ["Si", 0.6, 0.7, 0.2205], ["Si", 0.7, 0.4, 0.2205], ["Si", 0.8, 0.1, 0.2205], ["Si", 0.9, 0.8, 0.2205], ["Si", 1.0, 0.5, 0.2205], ["C", 0.15, 0.05, 0.1837], ["C", 0.45, 0.15, 0.1837], ["C", 0.35, 0.45, 0.1837], ["C", 0.65, 0.55, 0.1837], ["C", 0.55, 0.85, 0.1837], ["C", 0.85, 0.95, 0.1837], ["C", 0.75, 0.25, 0.1837], ["C", 0.05, 0.35, 0.1837], ["C", 0.95, 0.65, 0.1837], ["C", 0.25, 0.75, 0.1837], ["Si", 0.0, 0.0, 0.147], ["Si", 0.3, 0.1, 0.147], ["Si", 0.2, 0.4, 0.147], ["Si", 0.5, 0.5, 0.147], ["Si", 0.4, 0.8, 0.147], ["Si", 0.7, 0.9, 0.147], ["Si", 0.6, 0.2, 0.147], ["Si", 0.9, 0.3, 0.147], ["Si", 0.8, 0.6, 0.147], ["Si", 0.1, 0.7, 0.147], ["C", 0.25, 0.25, 0.1102], ["C", 0.35, 0.95, 0.1102], ["C", 0.45, 0.65, 0.1102], ["C", 0.55, 0.35, 0.1102], ["C", 0.65, 0.05, 0.1102], ["C", 0.75, 0.75, 0.1102], ["C", 0.85, 0.45, 0.1102], ["C", 0.95, 0.15, 0.1102], ["C", 0.05, 0.85, 0.1102], ["C", 0.15, 0.55, 0.1102], ["Si", 0.0971, 0.2042, 0.0745], ["Si", 0.1991, 0.9016, 0.0694], ["Si", 0.3006, 0.6026, 0.072], ["Si", 0.4006, 0.2976, 0.075], ["Si", 0.4975, 0.9966, 0.0724], ["Si", 0.6001, 0.6995, 0.0736], ["Si", 0.6993, 0.4013, 0.0749], ["Si", 0.8, 0.1021, 0.0732], ["Si", 0.9032, 0.8048, 0.0714], ["Si", 0.9992, 0.5061, 0.0744], ["C", 0.1435, 0.0603, 0.0353], ["C", 0.4468, 0.149, 0.0366], ["C", 0.3522, 0.446, 0.0394], ["C", 0.6511, 0.5483, 0.0379], ["C", 0.5506, 0.8461, 0.0353], ["C", 0.8528, 0.9576, 0.0328], ["C", 0.7467, 0.2542, 0.0383], ["C", 0.0466, 0.3569, 0.0393], ["C", 0.9536, 0.6536, 0.035], ["C", 0.2523, 0.7522, 0.0278], ["Si", 0.9913, 0.0439, 0.9956], ["Si", 0.289, 0.1247, 0.0004], ["Si", 0.2003, 0.4001, 0.0048], ["Si", 0.5045, 0.4819, 0.0031], ["Si", 0.4258, 0.7714, 0.9915], ["Si", 0.6982, 0.9021, 0.9991], ["Si", 0.6003, 0.197, 0.002], ["Si", 0.8917, 0.3233, 0.0036], ["Si", 0.7974, 0.6071, 0.0016], ["Si", 0.1008, 0.6761, 0.9921], ["Ti", 0.7697, 0.4458, 0.7108], ["O", 0.9492, 0.6488, 0.4644], ["O", 0.6701, 0.7056, 0.5605], ["O", 0.1774, 0.0632, 0.4638], ["O", 0.4196, 0.2611, 0.7895], ["Ti", 0.2599, 0.7268, 0.6026], ["O", 0.0823, 0.2725, 0.658], ["O", 0.0425, 0.7284, 0.9435], ["O", 0.1379, 0.1072, 0.5519], ["Ti", 0.2546, 0.4386, 0.5391], ["O", 0.8445, 0.9587, 0.5762], ["O", 0.9799, 0.0392, 0.7491], ["O", 0.1387, 0.3776, 0.5838], ["O", 0.2445, 0.268, 0.9752], ["Ti", 0.1716, 0.1791, 0.6062], ["O", 0.0705, 0.1991, 0.8264], ["O", 0.3584, 0.155, 0.6114], ["O", 0.3535, 0.683, 0.8114], ["O", 0.3479, 0.3786, 0.656], ["O", 0.0394, 0.5406, 0.6681], ["O", 0.1073, 0.7976, 0.5794], ["O", 0.3789, 0.4632, 0.4656], ["O", 0.6474, 0.0532, 0.9743], ["Ti", 0.3926, 0.9782, 0.9074], ["O", 0.807, 0.5974, 0.7445], ["O", 0.2827, 0.0459, 0.8021], ["O", 0.5865, 0.143, 0.746], ["O", 0.5168, 0.7112, 0.6944], ["Ti", 0.705, 0.7864, 0.6837], ["Ti", 0.371, 0.843, 0.6932], ["Ti", 0.4995, 0.0185, 0.6202], ["Ti", 0.2825, 0.2218, 0.832], ["O", 0.9108, 0.4724, 0.8272], ["Ti", 0.0116, 0.9842, 0.6881], ["O", 0.0572, 0.3687, 0.747], ["Ti", 0.7162, 0.9092, 0.8469], ["O", 0.8014, 0.9043, 0.9003], ["O", 0.4034, 0.8891, 0.755], ["Al", 0.0382, 0.3677, 0.8066], ["O", 0.8959, 0.2352, 0.5884], ["Al", 0.2537, 0.5582, 0.7859], ["O", 0.8004, 0.048, 0.8102], ["Al", 0.7913, 0.1918, 0.6349], ["O", 0.7121, 0.9028, 0.7345], ["O", 0.651, 0.8946, 0.6394], ["Al", 0.5853, 0.3216, 0.7681], ["O", 0.1541, 0.3916, 0.488], ["Ti", 0.0254, 0.9582, 0.5595], ["O", 0.1759, 0.8778, 0.7009], ["Ti", 0.4326, 0.5244, 0.6847], ["Ti", 0.3964, 0.0894, 0.7493], ["O", 0.7395, 0.9223, 0.4895], ["O", 0.546, 0.9931, 0.5611], ["O", 0.8388, 0.086, 0.6802], ["O", 0.6109, 0.1866, 0.6266], ["Ti", 0.0864, 0.6978, 0.7023], ["Ti", 0.3646, 0.8613, 0.8199], ["O", 0.2409, 0.7461, 0.4643], ["Ti", 0.988, 0.8676, 0.9045], ["O", 0.3137, 0.4855, 0.7336], ["O", 0.4472, 0.1494, 0.464], ["Al", 0.9912, 0.0451, 0.8093], ["Ti", 0.4869, 0.3302, 0.6058], ["O", 0.2561, 0.1766, 0.7208], ["O", 0.0753, 0.0261, 0.6296], ["O", 0.3618, 0.1637, 0.8811], ["O", 0.7481, 0.7515, 0.9755], ["O", 0.2673, 0.6661, 0.6652], ["O", 0.7499, 0.6187, 0.6562], ["O", 0.8864, 0.5086, 0.5794], ["O", 0.1593, 0.5284, 0.9736], ["O", 0.1185, 0.6552, 0.7583], ["O", 0.991, 0.9382, 0.4975], ["O", 0.2085, 0.4202, 0.8219], ["O", 0.657, 0.5512, 0.4648], ["O", 0.6602, 0.39, 0.5681], ["O", 0.306, 0.0231, 0.9593], ["O", 0.5762, 0.4264, 0.7142], ["O", 0.4362, 0.014, 0.6852], ["O", 0.8446, 0.4627, 0.975], ["Ti", 0.7686, 0.0725, 0.7436], ["O", 0.7771, 0.3023, 0.7495], ["O", 0.4577, 0.6129, 0.9734], ["Ti", 0.6945, 0.8895, 0.5493], ["O", 0.7372, 0.7414, 0.8271], ["O", 0.2736, 0.8816, 0.8757], ["O", 0.4016, 0.337, 0.5516], ["O", 0.9348, 0.1909, 0.9742], ["Al", 0.8313, 0.3542, 0.5492], ["Ti", 0.1876, 0.3405, 0.7064], ["O", 0.0207, 0.9079, 0.8455], ["O", 0.4725, 0.844, 0.9443], ["O", 0.8206, 0.3618, 0.6569], ["Ti", 0.9875, 0.4195, 0.6258], ["O", 0.3746, 0.8621, 0.6197], ["O", 0.6211, 0.457, 0.8057], ["O", 0.304, 0.6099, 0.5576], ["O", 0.0369, 0.9875, 0.9465], ["O", 0.5523, 0.3403, 0.9753], ["O", 0.5232, 0.9295, 0.8508], ["Ti", 0.698, 0.5649, 0.5979], ["O", 0.9078, 0.3512, 0.4968], ["Ti", 0.768, 0.5652, 0.8057], ["O", 0.9302, 0.8133, 0.6858], ["O", 0.5164, 0.8372, 0.4652], ["O", 0.5223, 0.5174, 0.6238], ["O", 0.7163, 0.2345, 0.4658]]}, "structure_after_r2scan": {"lattice_angstrom": [[8.708, 4.354, 0.0], [-4.354, 8.708, 0.0], [0.0, 0.0, 29.623]], "sites_fractional": [["Si", 0.0315, 0.9974, 0.4481], ["Si", 0.3111, 0.1044, 0.436], ["Si", 0.2313, 0.4102, 0.4415], ["Si", 0.5179, 0.5051, 0.4373], ["Si", 0.3851, 0.7947, 0.4372], ["Si", 0.668, 0.8889, 0.442], ["Si", 0.5868, 0.1943, 0.4366], ["Si", 0.8685, 0.2913, 0.4468], ["Si", 0.8043, 0.5996, 0.4392], ["Si", 0.0969, 0.6982, 0.4396], ["C", 0.2554, 0.2575, 0.4038], ["C", 0.3481, 0.9487, 0.4018], ["C", 0.4502, 0.649, 0.4023], ["C", 0.5513, 0.3503, 0.402], ["C", 0.6439, 0.0424, 0.404], ["C", 0.747, 0.7511, 0.4051], ["C", 0.8503, 0.444, 0.4058], ["C", 0.948, 0.1458, 0.4118], ["C", 0.0499, 0.8518, 0.4056], ["C", 0.1533, 0.5474, 0.4052], ["Si", 0.0983, 0.2018, 0.3699], ["Si", 0.1973, 0.9002, 0.3668], ["Si", 0.3002, 0.5989, 0.3666], ["Si", 0.4016, 0.3028, 0.3658], ["Si", 0.4982, 0.9972, 0.366], ["Si", 0.6001, 0.7007, 0.3666], ["Si", 0.7024, 0.399, 0.3668], ["Si", 0.8001, 0.0961, 0.3698], ["Si", 0.8987, 0.8029, 0.3686], ["Si", 0.0009, 0.4959, 0.3686], ["C", 0.15, 0.05, 0.3307], ["C", 0.45, 0.15, 0.3307], ["C", 0.35, 0.45, 0.3307], ["C", 0.65, 0.55, 0.3307], ["C", 0.55, 0.85, 0.3307], ["C", 0.85, 0.95, 0.3307], ["C", 0.75, 0.25, 0.3307], ["C", 0.05, 0.35, 0.3307], ["C", 0.95, 0.65, 0.3307], ["C", 0.25, 0.75, 0.3307], ["Si", 0.0, 0.0, 0.294], ["Si", 0.3, 0.1, 0.294], ["Si", 0.2, 0.4, 0.294], ["Si", 0.5, 0.5, 0.294], ["Si", 0.4, 0.8, 0.294], ["Si", 0.7, 0.9, 0.294], ["Si", 0.6, 0.2, 0.294], ["Si", 0.9, 0.3, 0.294], ["Si", 0.8, 0.6, 0.294], ["Si", 0.1, 0.7, 0.294], ["C", 0.25, 0.25, 0.2572], ["C", 0.35, 0.95, 0.2572], ["C", 0.45, 0.65, 0.2572], ["C", 0.55, 0.35, 0.2572], ["C", 0.65, 0.05, 0.2572], ["C", 0.75, 0.75, 0.2572], ["C", 0.85, 0.45, 0.2572], ["C", 0.95, 0.15, 0.2572], ["C", 0.05, 0.85, 0.2572], ["C", 0.15, 0.55, 0.2572], ["Si", 0.1, 0.2, 0.2205], ["Si", 0.2, 0.9, 0.2205], ["Si", 0.3, 0.6, 0.2205], ["Si", 0.4, 0.3, 0.2205], ["Si", 0.5, 1.0, 0.2205], ["Si", 0.6, 0.7, 0.2205], ["Si", 0.7, 0.4, 0.2205], ["Si", 0.8, 0.1, 0.2205], ["Si", 0.9, 0.8, 0.2205], ["Si", 1.0, 0.5, 0.2205], ["C", 0.15, 0.05, 0.1837], ["C", 0.45, 0.15, 0.1837], ["C", 0.35, 0.45, 0.1837], ["C", 0.65, 0.55, 0.1837], ["C", 0.55, 0.85, 0.1837], ["C", 0.85, 0.95, 0.1837], ["C", 0.75, 0.25, 0.1837], ["C", 0.05, 0.35, 0.1837], ["C", 0.95, 0.65, 0.1837], ["C", 0.25, 0.75, 0.1837], ["Si", 0.0, 0.0, 0.147], ["Si", 0.3, 0.1, 0.147], ["Si", 0.2, 0.4, 0.147], ["Si", 0.5, 0.5, 0.147], ["Si", 0.4, 0.8, 0.147], ["Si", 0.7, 0.9, 0.147], ["Si", 0.6, 0.2, 0.147], ["Si", 0.9, 0.3, 0.147], ["Si", 0.8, 0.6, 0.147], ["Si", 0.1, 0.7, 0.147], ["C", 0.25, 0.25, 0.1102], ["C", 0.35, 0.95, 0.1102], ["C", 0.45, 0.65, 0.1102], ["C", 0.55, 0.35, 0.1102], ["C", 0.65, 0.05, 0.1102], ["C", 0.75, 0.75, 0.1102], ["C", 0.85, 0.45, 0.1102], ["C", 0.95, 0.15, 0.1102], ["C", 0.05, 0.85, 0.1102], ["C", 0.15, 0.55, 0.1102], ["Si", 0.0977, 0.2029, 0.0745], ["Si", 0.1996, 0.9008, 0.0697], ["Si", 0.3011, 0.6016, 0.0721], ["Si", 0.4006, 0.2968, 0.075], ["Si", 0.4979, 0.9962, 0.0726], ["Si", 0.6004, 0.699, 0.0738], ["Si", 0.6995, 0.4007, 0.075], ["Si", 0.8003, 0.1015, 0.0732], ["Si", 0.9033, 0.8039, 0.0716], ["Si", 0.9996, 0.5046, 0.0745], ["C", 0.145, 0.0583, 0.0354], ["C", 0.4471, 0.1477, 0.0368], ["C", 0.3526, 0.4449, 0.0398], ["C", 0.6511, 0.5477, 0.0383], ["C", 0.5509, 0.8457, 0.0361], ["C", 0.8534, 0.9564, 0.0333], ["C", 0.7472, 0.2535, 0.0386], ["C", 0.0472, 0.3552, 0.0397], ["C", 0.9541, 0.6524, 0.0358], ["C", 0.253, 0.752, 0.0283], ["Si", 0.992, 0.0418, 0.9968], ["Si", 0.2907, 0.1213, 0.0004], ["Si", 0.2011, 0.3977, 0.0056], ["Si", 0.5047, 0.4811, 0.0038], ["Si", 0.4267, 0.77, 0.9932], ["Si", 0.6983, 0.9008, 0.9999], ["Si", 0.6006, 0.1967, 0.0028], ["Si", 0.8927, 0.3211, 0.0042], ["Si", 0.7983, 0.6052, 0.0026], ["Si", 0.1021, 0.6739, 0.994], ["Ti", 0.7959, 0.4228, 0.7115], ["O", 0.9503, 0.6478, 0.4649], ["O", 0.699, 0.6902, 0.5611], ["O", 0.1772, 0.0656, 0.464], ["O", 0.4431, 0.2428, 0.7887], ["Ti", 0.2852, 0.7119, 0.6032], ["O", 0.1094, 0.2546, 0.6575], ["O", 0.0422, 0.7247, 0.9453], ["O", 0.1663, 0.0867, 0.5526], ["Ti", 0.2821, 0.4259, 0.5376], ["O", 0.8676, 0.9414, 0.5778], ["O", 0.0042, 0.0157, 0.7503], ["O", 0.1694, 0.36, 0.584], ["O", 0.2451, 0.2654, 0.9763], ["Ti", 0.2024, 0.1612, 0.606], ["O", 0.0914, 0.1811, 0.8257], ["O", 0.3887, 0.1355, 0.6117], ["O", 0.3731, 0.6648, 0.8135], ["O", 0.3729, 0.3591, 0.6561], ["O", 0.0685, 0.5212, 0.6675], ["O", 0.1321, 0.7827, 0.5798], ["O", 0.3824, 0.4618, 0.4672], ["O", 0.6476, 0.0525, 0.9755], ["Ti", 0.4057, 0.9725, 0.9084], ["O", 0.8243, 0.5792, 0.7444], ["O", 0.3051, 0.0279, 0.8017], ["O", 0.6118, 0.1203, 0.7478], ["O", 0.543, 0.6882, 0.6963], ["Ti", 0.7313, 0.7624, 0.6865], ["Ti", 0.3979, 0.8216, 0.6944], ["Ti", 0.5291, 0.9991, 0.6223], ["Ti", 0.3039, 0.2056, 0.8305], ["O", 0.9347, 0.4561, 0.8267], ["Ti", 0.039, 0.9658, 0.6888], ["O", 0.0771, 0.3518, 0.7457], ["Ti", 0.7331, 0.8925, 0.8462], ["O", 0.8034, 0.9003, 0.9014], ["O", 0.4256, 0.8683, 0.7556], ["Al", 0.0595, 0.3492, 0.8055], ["O", 0.9232, 0.2165, 0.5887], ["Al", 0.2767, 0.5414, 0.7859], ["O", 0.8213, 0.0324, 0.8103], ["Al", 0.8202, 0.1726, 0.6355], ["O", 0.7383, 0.8791, 0.7373], ["O", 0.6761, 0.8766, 0.6445], ["Al", 0.6102, 0.3001, 0.7687], ["O", 0.1638, 0.3883, 0.4906], ["Ti", 0.048, 0.9419, 0.5589], ["O", 0.2022, 0.8572, 0.7013], ["Ti", 0.4588, 0.5013, 0.6849], ["Ti", 0.4204, 0.0695, 0.7491], ["O", 0.7533, 0.9166, 0.4876], ["O", 0.5769, 0.9719, 0.5634], ["O", 0.8665, 0.067, 0.6812], ["O", 0.6392, 0.1679, 0.6285], ["Ti", 0.1119, 0.6786, 0.702], ["Ti", 0.3842, 0.8439, 0.8214], ["O", 0.2439, 0.7462, 0.4651], ["Ti", 0.9895, 0.8618, 0.907], ["O", 0.3383, 0.4679, 0.7339], ["O", 0.4482, 0.1497, 0.4645], ["Al", 0.0112, 0.0264, 0.8104], ["Ti", 0.5163, 0.3115, 0.6046], ["O", 0.2775, 0.1592, 0.7217], ["O", 0.1048, 0.0104, 0.6311], ["O", 0.3837, 0.1554, 0.8804], ["O", 0.7495, 0.7499, 0.977], ["O", 0.2945, 0.6484, 0.6653], ["O", 0.7783, 0.5993, 0.6558], ["O", 0.9114, 0.4878, 0.5795], ["O", 0.1602, 0.5271, 0.9752], ["O", 0.1411, 0.6371, 0.7584], ["O", 0.0036, 0.9297, 0.4984], ["O", 0.2298, 0.4014, 0.8203], ["O", 0.6586, 0.5515, 0.4653], ["O", 0.6862, 0.369, 0.5695], ["O", 0.3105, 0.0212, 0.9585], ["O", 0.6018, 0.4025, 0.7148], ["O", 0.4597, 0.9961, 0.6867], ["O", 0.8456, 0.4611, 0.9762], ["Ti", 0.7938, 0.0506, 0.7442], ["O", 0.802, 0.2812, 0.7506], ["O", 0.4567, 0.6123, 0.9747], ["Ti", 0.7229, 0.8733, 0.5471], ["O", 0.7587, 0.7206, 0.8297], ["O", 0.2919, 0.872, 0.8756], ["O", 0.4269, 0.3211, 0.5513], ["O", 0.9355, 0.1878, 0.9752], ["Al", 0.8555, 0.3337, 0.549], ["Ti", 0.2116, 0.323, 0.7062], ["O", 0.0324, 0.8918, 0.8482], ["O", 0.4796, 0.8413, 0.9461], ["O", 0.8508, 0.3416, 0.6579], ["Ti", 0.0171, 0.4004, 0.6249], ["O", 0.4024, 0.8444, 0.6212], ["O", 0.6457, 0.4353, 0.8065], ["O", 0.3323, 0.5937, 0.5595], ["O", 0.0394, 0.9841, 0.9478], ["O", 0.5526, 0.3398, 0.9762], ["O", 0.5419, 0.9151, 0.8509], ["Ti", 0.7258, 0.548, 0.5981], ["O", 0.9226, 0.3329, 0.4959], ["Ti", 0.7895, 0.5467, 0.8062], ["O", 0.957, 0.7943, 0.6869], ["O", 0.5208, 0.8386, 0.4658], ["O", 0.5512, 0.4963, 0.6247], ["O", 0.7177, 0.236, 0.4664]]}, "definitions": "The barrier for holes is the channel's valence edge less the insulator's, and that for electrons is the insulator's conduction edge less the channel's. By our own rule, the glass's valence edge passes over one filled level for every 20 anions, which in oxides usually puts it 0.2 to 0.7 eV under the highest, and with nitrogen can put it further. Its conduction edge passes over up to as many empty levels that are spread over fewer than ten atoms.", "run_times": ["r²SCAN and HSE06 on the channel's crystal in our DFT code (8 atoms): 9 s on 16 vCPUs (AMD EPYC).", "melt, quench and vibrations of the glass with PET-MAD, 6 runs (116 atoms): 2,775 to 2,867 s each on 4 vCPUs (AMD EPYC).", "r²SCAN relaxation of the glass in our DFT code, 6 runs (116 atoms): 217 to 786 s each on 16 vCPUs (AMD EPYC, Intel Xeon).", "levels of the glass in our DFT code, once with HSE06 and twice with dielectric-dependent PBE0, 6 runs (116 atoms): 371 to 501 s each on 16 vCPUs (AMD EPYC, Intel Xeon).", "melt and quench of the insulator on the channel with PET-MAD, 10 runs (237 atoms): 844 to 1,895 s each on 16 vCPUs (AMD EPYC, Intel Xeon).", "r²SCAN relaxation of the stack in our DFT code, 10 runs (237 atoms): 111 to 315 s each on 16 vCPUs (AMD EPYC, Intel Xeon)."]}